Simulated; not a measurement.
{"formula": "K3Pr2PmO6", "space_group": "C2/m", "property": "Bader charges", "method": {"name": "r²SCAN, with Bader's analysis of the density", "program": "our DFT code", "known_error": "In our tests on ten compounds of lanthanides with 4f in the core, our DFT code's charge on the lanthanide was 0.03 to 0.08 e higher than VASP's, and no other element's differed by more."}, "notes": ["A Bader charge is not an oxidation state: in a salt it's usually smaller, and in an alloy it also counts how the atoms share the space.", "Our own script averages the atoms' charges, and gives any maximum of the density on a bond between two like atoms of a non-metal or metalloid to those atoms.", "The remaining notes are on the crystal's structure and ground state.", "Pr and Pm are calculated as trivalent, with their 4f electrons held in the core, so those moments and levels are left out. Their PAW files are pslibrary's, regenerated with an added f projector that was set by agreement with VASP.", "Pr's filled 4f level can really lie above the anions' bands, and narrow the gap greatly.", "The gap in r²SCAN is usually too narrow, unless a real 4f level lies inside it."], "structure": {"cell": {"a": 6.302, "b": 10.917, "c": 6.59, "beta": 108.58}, "sites": [["K", "2a", 0, 0, 0], ["K", "4g", 0, 0.3347, 0], ["Pr", "4h", 0, 0.1667, 0.5], ["Pm", "2d", 0, 0.5, 0.5], ["O", "4i", 0.2359, 0, 0.6935], ["O", "8j", 0.2289, 0.3357, 0.6939]], "relaxed_in": "r²SCAN", "starting_structure": "a calculated one from the Alexandria database"}, "values": {"mean_charges_e": {"K": 0.81, "Pr": 2.11, "Pm": 2.1, "O": -1.46}, "mean_basin_volumes_Å3": {"K": 19.6, "Pr": 18.0, "Pm": 16.7, "O": 17.2}}, "ground_state": {"method": "r²SCAN", "program": "our DFT code", "energy_above_hull_meV_per_atom": 1, "magnetic_order_without_4f_moments": "none"}, "run_times": {"this_property": ["Our DFT code, r²SCAN single point with Bader charges (12 atoms, 192 k-points): 49 s on 4 vCPUs (Intel Xeon)."]}}